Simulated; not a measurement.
{"property": "adsorption energy", "adsorbate": "pyridine", "adsorbate_name": "pyridine", "adsorbate_formula": "C5H5N", "surface": "α-quartz SiO₂(0001) with 9.7 geminal silanols per nm²", "series": ["Adsorption of aromatic rings on α-quartz SiO₂(0001) with 9.7 geminal silanols per nm², changing the ring", "Adsorption of pyridine on hydroxylated SiO₂, changing its form and face", "Adsorption of pyridine on α-quartz SiO₂(0001), changing how the surface is ended"], "definition": "The energy of the slab with one adsorbate, less those of the relaxed clean slab and the free adsorbate, so that a negative one means binding. It has no zero-point, thermal or spin–orbit term.", "method": "Plane-wave PAW DFT, with a dipole correction and Gaussian smearing of 0.01 eV, extrapolated to none. r²SCAN+rVV10 relaxed the slabs at a cutoff of 570 eV with the Γ point. rev-vdW-DF2, RPBE-D3, HSE06-D3 and ωB97M-V are self-consistent single points on those structures, at 510 eV (570 for ωB97M-V). D3 is the dftd3 library's, with zero damping for RPBE and Becke–Johnson damping for HSE06. The free adsorbate is in a box, at Γ, relaxed from a conformer that the learned potential OrbMol chose. The DFT code's cutoffs are the middle of a smooth edge, and its single points have its search for lower electronic states. The slab's runs have no spin, and that with the adsorbate was tested for a magnetic state.", "slab": "The slab was cut from the bulk crystal, with five planes of Si. Its lowest layers are held at the bulk's places, and their cut bonds are capped with OH. Its top was annealed with the learned potential PET-MAD-S 1.6, and r²SCAN+rVV10 then chose among several forms. Its cell has 35 Si, 84 O and 28 H, and one adsorbate on one side, which is 0.70 per nm².", "search": "The learned potential PET-MAD with D3 and another learned potential proposed poses from 240 starts and 52 further moves. DFT took a few steps in 10 trials, and went on to relax 5. The search was for the whole molecule, and didn't look for its reactions, whose products may lie much lower. Starts were put in contact, so a barrier may lie between the gas and a structure here.", "known_errors": "Against 14 measured energies of small molecules on hydroxylated silica, r²SCAN+rVV10 failed our check. It missed them by 0.51 eV on average (95% of their mean), mostly binding too strongly, and changes between like cases by 0.30 eV (326%). The other methods' errors in the energies were 83% in rev-vdW-DF2, 78% in RPBE-D3, 101% in HSE06-D3 and 93% in ωB97M-V. All but one of those cases set a powder against the best site of a small patch of glass, which has deep hollows and strained Si. They leave out additions across a Si–O bond, by a rule made after the first results. On quartz, the one crystal, r²SCAN+rVV10's error was 5%. In 76 adsorptions of molecules on silicon and, less often, its oxide and nitride, mostly weak ones, the mean differences from our values corrected to CCSD(T) were 8% (0.05 eV) for r²SCAN+rVV10, 10% for rev-vdW-DF2, 12% for ωB97M-V, 15% for RPBE-D3 and 17% for HSE06-D3. In 70 random cases, two searches that were at least as thorough as this one differed by over 0.05 eV in five (by up to 1.2 eV, or about 50%), and in a sixth only one of them found a minimum with the molecule whole. So a lower structure is missed in a few per cent or more. In 25 cases, 1.3 to 2 times the area moved the energy by 0.02 eV on average (1%), and 0.19 at most. In 27 cases on nine crystalline faces, a slab half as thick again moved it by 0.01 eV on average (1%) and 0.08 at most, but on rutile TiO₂(110) the thickness moved it by up to 0.3 eV (12%).", "adsorption_energy_eV": {"r²SCAN+rVV10": -0.68, "rev-vdW-DF2": -0.64, "RPBE-D3": -0.59, "HSE06-D3": -0.69, "ωB97M-V": -0.62}, "agreement": "The 5 functionals agree on the sign. They span 0.10 eV, or 15% of r²SCAN+rVV10's value.", "log10_of_the_desorption_rate_per_s": {"about": "Only an estimate, which takes the binding energy for the barrier. Its prefactor of 1e16 per second is assumed, and could be off by two or three powers of ten. Each 0.1 eV of error in the energy is about another, and r²SCAN+rVV10 mostly binds too strongly, so the true rate is probably higher, and may lie outside the range. A reaction may come first.", "150 °C": {"r²SCAN+rVV10": 8, "range_over_the_functionals": [8, 9]}, "300 °C": {"r²SCAN+rVV10": 10, "range_over_the_functionals": [10, 11]}}, "in_r²SCAN+rVV10": {"geometry": {"about": "A bond here is a distance within 0.4 Å of the sum of two covalent radii, or 0.3 Å with H.", "binding": "No atom of it is within bonding distance of the surface. It accepts 1 hydrogen bond.", "hydrogen_bonds_ang": [{"surface O–H···N": 1.6}], "height_of_its_lowest_N_over_the_outermost_O_ang": 2.08, "largest_move_in_the_slab_but_for_H_ang": {"O": 0.3}, "shortest_distance_to_its_periodic_images_ang": 8.44}, "parts_of_the_energy_eV": {"straining_the_slab": 0.33, "straining_the_adsorbate": 0.01, "joining_the_two_in_those_shapes": -1.02}, "rVV10's_term_within_the_whole_eV": -0.24, "bader_charges_e": {"net_on_the_adsorbate's_atoms": 0.09, "at_its_closest_bonds_before_and_after": {"surface H (which had bonds to 1 O)": [0.64, 0.65], "adsorbate N (which had bonds to 2 C)": [-1.24, -1.29]}}, "dipole_of_the_free_adsorbate_debye": 2.27, "shift_of_the_vacuum_level_on_adsorption_eV": -0.72, "other_relaxed_structures": [{"binding": "No atom of it is within bonding distance of the surface, and it has no ordinary hydrogen bond.", "energy_from_the_same_zero_eV": -0.34}], "structure": {"about": "In Å, from the slab's nearest atom, with z along the outward normal.", "cell_ang": [[12.878, 0.0, 0.0], [-6.439, 11.153, 0.0], [0.0, 0.0, 30.0]], "adsorbate": ["C -2.59 -2.43 2.51", "C -2.87 -1.09 2.32", "C -1.97 -0.32 1.60", "N -0.84 -0.82 1.09", "C -0.57 -2.11 1.28", "C -1.42 -2.96 1.98", "H -3.28 -3.07 3.05", "H -3.77 -0.64 2.71", "H -2.16 0.73 1.40", "H 0.36 -2.47 0.86", "H -1.16 -4.00 2.09"], "nearest_atoms_of_the_slab": ["H 0.00 0.00 0.00", "H 1.58 -2.68 -1.09", "O 0.55 0.45 -0.74", "O 1.99 -1.80 -1.17", "O 1.20 -4.41 -0.89", "H 0.24 -4.59 -0.95", "O -2.84 -0.24 -1.23", "H -3.27 -1.10 -1.07", "O -4.33 2.01 -0.88", "O -1.71 -4.96 -1.17", "Si 1.28 -0.49 -1.83", "O -3.45 -2.88 -0.86", "Si -3.45 1.07 -1.91", "O -1.24 -2.79 -2.34", "H -2.12 -5.83 -1.00", "H 0.72 2.12 -0.94"]}}, "orbital_levels_from_the_vacuum_eV": {"about": "A thin slab's edges differ from a thick crystal's, and may be those of either face. An empty level within 1.2 eV of the vacuum is left out.", "r²SCAN+rVV10": {"clean_slab_over_the_whole_zone": {"highest_filled": -8.37, "lowest_empty": -1.91}, "free_adsorbate": {"highest_filled": -6.22, "lowest_empty": -1.66}, "with_the_adsorbate_on_the_mesh": {"highest_filled": -7.0, "lowest_empty": -2.0, "shares_of_those_on_the_adsorbate": [0.79, 0.97]}}, "HSE06": {"clean_slab_over_the_whole_zone": {"highest_filled": -9.29, "lowest_empty": -1.64}, "free_adsorbate": {"highest_filled": -7.09, "lowest_empty": -1.31}, "with_the_adsorbate_on_the_mesh": {"highest_filled": -7.45, "lowest_empty": -1.61, "shares_of_those_on_the_adsorbate": [0.95, 0.96]}}}, "runs_below": "They are those on the slab with its adsorbate, and any that ran out of memory. The references' had like inputs, and are left out with their warnings. The first steps were stopped after six on purpose, which the DFT code can call a failure.", "run_times": ["relaxations with a learned potential, and not DFT (158 atoms): 42 s on one shared H100.", "search for poses with the learned potential PET-MAD-S 1.6.0 and D3 (158 atoms): 1,582 s on 16 vCPUs (Intel Xeon).", "r²SCAN+rVV10 first steps from several poses in the DFT code, 3 runs (158 atoms): 222 to 469 s each on 8 vCPUs (AMD EPYC).", "r²SCAN+rVV10 relaxation, 5 runs (158 atoms): 195 to 356 s each on 8 vCPUs (AMD EPYC).", "r²SCAN+rVV10 single point, 3 runs (158 atoms): 273 to 407 s each on 8 vCPUs (AMD EPYC).", "rev-vdW-DF2 and RPBE single points (158 atoms): 47 s on 8 vCPUs (AMD EPYC).", "HSE06 single point (158 atoms): 15 s on one H200.", "ωB97M-V single point (158 atoms): 19 s on one H200."]}